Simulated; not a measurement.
{"formula": "Pd8Al2Ge", "space_group": "Immm", "property": "optical response and colour of a metal", "method": {"name": "r²SCAN", "program": "dft", "known_error": "In our tests on 21 metals, its reflectance near 633 nm missed the measured one by 4 percentage points in the median, but by 19 to 28 in copper, TiN and AuAl₂, and in an earlier test by 38 in VN."}, "notes": ["The spectrum is that of independent particles, without local fields or spin–orbit coupling. The free electrons' damping isn't calculated, but taken as 0.1 eV. The transitions between bands are smeared by 0.1 eV, and their lifetimes, which would smooth peaks and dips, are left out.", "A reflectance is a flat surface's at normal incidence, and the colour is that of its mirror reflection in daylight. They and ε are means over polarisations. The film is free-standing and has that mean ε, and the sunlight is AM1.5G. The sphere is far smaller than the wavelength, and a value for a range is a mean over photon energy.", "The lowest plasmon is taken as the first energy at which ε₁ rises through zero with an ε₂ under 2, or under 5 if that zero is sharp."], "values": {"unscreened_plasma_energy_of_free_electrons_eV": 4.67, "least_unscreened_plasma_energy_over_polarisations_eV": 4.24, "polarisation_of_plasmon_and_onset": "along a", "lowest_plasmon_eV": null, "interband_onset_eV": null, "reflectance_percent": {"450 nm": 56, "550 nm": 61, "633 nm": 63, "650 nm": 63}, "permittivity_at_633_nm": {"ε1": -7.7, "ε2": 20}, "interband_ε2": {"0.5 eV": 67, "0.75 eV": 51, "1 eV": 40, "1.25 eV": 33, "1.5 eV": 25, "2 eV": 19, "3 eV": 10, "5 eV": 5.4}, "plasmonic_quality_−ε1/ε2_at_633_nm": 0.38, "colour_CIELAB": {"L*": 82, "a*": 0, "b*": 4, "C*": 4}, "sunlight_absorbed_by_an_opaque_piece_percent": 35, "daylight_through_a_10_nm_film_percent": 24, "width_of_hyperbolic_range_eV": 0.0, "absorption_of_a_small_sphere_in_water_um2_per_um3": {"400 to 700 nm": 19, "700 to 1350 nm": 4.5}, "mean_interband_ε2_from_800_to_2500_nm": 41}, "structure": {"cell": {"a": 4.121, "b": 7.055, "c": 11.267}, "sites": [["Pd", "4g", 0, 0.3152, 0], ["Pd", "4i", 0, 0, 0.1381], ["Pd", "8l", 0, 0.222, 0.3411], ["Al", "4j", 0.5, 0, 0.3055], ["Ge", "2b", 0, 0.5, 0.5]], "relaxed_in": "r²SCAN", "starting_structure": "a calculated one from the Alexandria database"}, "ground_state": {"method": "r²SCAN", "program": "dft", "energy_above_hull_meV_per_atom": 62, "magnetic_order": "none"}, "notes_on_the_results": {"notes": ["The free electrons' plasma energy is 4.67 eV (5.0 along a, 4.8 along b and 4.2 along c). The plasmon is given for light polarised along a, where the crystal conducts best. That polarisation's ε₁ first rises through zero at 4.71 eV, but with an ε₂ of 5.3 that is too damped to count as a plasmon. That polarisation has no plasmon up to 24 eV.", "For light polarised along a, the ε₂ of the transitions between bands is already over 1 at 0.3 eV, the lowest energy that is looked at, so no onset is given.", "At 633 nm, depending on the polarisation, it reflects 61% along a, 64% along b and 63% along c, a contrast of 4 points by the unrounded values.", "The absorption of a small sphere of it in water has no strong, clear peak between 0.5 and 5 eV, but rises to 68 μm² per μm³ by 5 eV. The sphere's plasmon needs ε₁ near −3.5 and a small ε₂.", "From 5.23 eV to 6.72 eV, ε₁ is negative for one polarisation and positive for another, and that is the widest of several such stretches. But to count as hyperbolic it has to be larger in size than ε₂ in both, and no such range is 0.05 eV wide. Within that stretch it comes nearest at 6.48 eV, where ε is −0.46 + 4.1i along a, 0.11 + 4.4i along b and 0.47 + 4.9i along c.", "The remaining notes are on the crystal's structure and ground state.", "Another structure of this formula, one from Alexandria in space group C2/m, lies 28 meV per atom below the crystal."]}, "run_times": {"this_property": ["r²SCAN single point with independent-particle optics (11 atoms, 384 k-points, 96-point k-mesh for the optics, 175 bands, k·p interpolation between the k-points): 3.1 min on 4 vCPUs (Intel Xeon)."]}}